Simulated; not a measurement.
{"formula": "LiCu2O3", "space_group": "Pmmn", "property": "optical response and colour of a metal", "method": {"name": "r²SCAN", "program": "dft", "known_error": "In our tests on 21 metals, its reflectance near 633 nm missed the measured one by 4 percentage points in the median, but by 19 to 28 in copper, TiN and AuAl₂, and in an earlier test by 38 in VN."}, "notes": ["The spectrum is that of independent particles, without local fields or spin–orbit coupling. The free electrons' damping isn't calculated, but taken as 0.1 eV. The transitions between bands are smeared by 0.1 eV, and their lifetimes, which would smooth peaks and dips, are left out.", "A reflectance is a flat surface's at normal incidence, and the colour is that of its mirror reflection in daylight. They and ε are means over polarisations. The film is free-standing and has that mean ε, and the sunlight is AM1.5G. The sphere is far smaller than the wavelength, and a value for a range is a mean over photon energy. The dip is the lowest clear local minimum from 390 to 750 nm, and its place is only rough.", "The lowest plasmon is taken as the first energy at which ε₁ rises through zero with an ε₂ under 2, or under 5 if that zero is sharp. The strongest peak of energy loss can lie far higher."], "caution": "The crystal's structure or ground state is in some doubt; see the notes after the results.", "structure": {"origin_choice": 2, "cell": {"a": 3.75, "b": 9.292, "c": 3.322}, "sites": [["Li", "2a", 0.25, 0.25, 0.1976], ["Cu", "4e", 0.25, 0.5899, 0.3057], ["O", "2b", 0.25, 0.75, -0.0175], ["O", "4e", 0.25, 0.0807, 0.6117]], "relaxed_in": "r²SCAN", "starting_structure": "a calculated one, made by putting other elements into a structure from the Materials Project or the Crystallography Open Database and relaxing it with the learned potential PET-OMat"}, "values": {"unscreened_plasma_energy_of_free_electrons_eV": 3.63, "least_unscreened_plasma_energy_over_polarisations_eV": 1.06, "polarisation_of_plasmon_and_onset": "along a", "lowest_plasmon_eV": 5.31, "interband_onset_eV": null, "reflectance_percent": {"450 nm": 41, "550 nm": 38, "633 nm": 35, "650 nm": 35}, "permittivity_at_633_nm": {"ε1": 5.8, "ε2": 8.5}, "dip_in_reflectance": {"wavelength_nm": 650, "reflectance_percent": 35}, "interband_ε2": {"0.5 eV": 6.7, "0.75 eV": 8.6, "1 eV": 1.0, "1.25 eV": 1.7, "1.5 eV": 5.0, "2 eV": 8.7, "3 eV": 9.6, "5 eV": 1.6}, "colour_CIELAB": {"L*": 68, "a*": -1, "b*": -4, "C*": 4}, "sunlight_absorbed_by_an_opaque_piece_percent": 59, "daylight_through_a_10_nm_film_percent": 42, "width_of_hyperbolic_range_eV": 0.49, "absorption_of_a_small_sphere_in_water_um2_per_um3": {"400 to 700 nm": 20, "700 to 1350 nm": 5.4}, "mean_interband_ε2_from_800_to_2500_nm": 4.4}, "ground_state": {"method": "r²SCAN", "program": "dft", "energy_above_hull_meV_per_atom": 28, "magnetic_order": "none"}, "notes_on_the_results": {"notes": ["The free electrons' plasma energy is 3.63 eV (6.1 along a, 1.3 along b and 1.1 along c). The plasmon is given for light polarised along a, where the crystal conducts best. That polarisation's ε₁ first rises through zero at 1.96 eV, but with an ε₂ of 8.0 that is too damped to count as a plasmon. The lowest zero that is sharp, or has little loss, is the plasmon at 5.31 eV. By axis, the lowest plasmons are: 5.31 eV (a zero at 1.96 eV is too damped) along a, 3.98 eV (a zero at 0.31 eV is too damped) along b and 0.93 eV (a zero at 0.30 eV is too damped) along c.", "Up to 8 eV, the mean ε₂ of the transitions between bands has local peaks of 10 at 0.6 eV, 9.9 at 2.2 eV, 9.7 at 2.9 eV and 2.1 at 5.6 eV. For light polarised along a, the ε₂ of the transitions between bands is already over 1 at 0.3 eV, the lowest energy that is looked at, so no onset is given. A clear window, in which it stays under 1 just above the plasmon, is looked for only where the plasmon lies under 5 eV.", "At 633 nm, by axis, ε is 0.03 + 8.1i along a, 11 + 12i along b and 6.4 + 5.0i along c. Depending on the polarisation, it reflects 39% along a, 40% along b and 26% along c, a contrast of 15 points by the unrounded values.", "Between 0.5 and 5 eV, a small sphere of it in water absorbs with its most prominent peak at 3.64 eV, where its cross-section for each volume is 92 μm² per μm³ and ε is −2.5 + 2.4i for the polarisation that absorbs most. The sphere's plasmon needs ε₁ near −3.5 and a small ε₂.", "From 3.80 eV to 4.29 eV the crystal is hyperbolic: ε₁ is negative for one polarisation and positive for another, and in both larger in size than ε₂. The loss matters least at 4.02 eV, where ε is −2.7 + 2.0i along a, 0.18 + 1.7i along b and 2.3 + 1.7i along c. Its lower end is set by the negative ε₁, and just beyond it ε is −3.2 + 3.2i along a. Its upper end is set by the negative ε₁, and just beyond it ε is −1.5 + 1.5i along a. The next widest such range is from 0.92 to 1.35 eV.", "r²SCAN puts the filled d bands of Cu too high, so any transitions from them begin too low, in a true metal by some tenths of an eV. Correlation, which makes the electrons of a narrow d band heavier, is left out, so the real plasma energies are probably lower. Its free electrons move almost only along one direction. Such a metal often opens a gap by a Peierls distortion, which needs a larger cell or less symmetry than the relaxation allows.", "The remaining notes are on the crystal's structure and ground state.", "By the formula's charges, there are holes on its Cu or its anions, which r²SCAN may spread too far. So the real crystal may have moments or a gap, as most other salts with such holes do in our calculations."]}, "run_times": {"this_property": ["r²SCAN single point with independent-particle optics (12 atoms, 528 k-points, 264-point k-mesh for the optics, 102 bands, k·p interpolation between the k-points): 42 s on 4 vCPUs (AMD EPYC)."]}}